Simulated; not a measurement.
{"material": "amorphous Y₂O₃ on InGaAs₂", "family": "amorphous insulators on silicon, germanium and other cubic channels", "design": {"channel": "InGaAs2", "host": "Y", "guest": null, "share": 0.5, "nitrogen": 0}, "what": "one periodic stack of partly crystallised Y₂O₃ and InGaAs₂(001), with two interfaces", "formula": "Ga24In24Y54As40O93", "method": "A stack is periodic, with two abrupt interfaces on InGaAs₂(001), and has no native oxide, interlayer, hydrogen or fixed charge. Both of the channel's faces end in Ga and In. The insulator has just enough extra anions to take the electrons of the faces' cut bonds. The channel is an unstrained, ordered cell of eight atoms, and not a random alloy. The insulator was melted and quenched between the faces by the learned potential PET-MAD, with every mass set to 25 u, under restraints that keep the channel whole, its back bonds free of anions, the anions apart and the film unpolarised. Then r²SCAN relaxed it for up to about eight steps at one k-point, with the channel's inner planes held, and lined up the two sides by the potentials at their atoms. The insulator's edges are medians over 6 cells of the glass alone, which PET-MAD quenched and r²SCAN relaxed. They are from PBE0 with 1/ε∞ of exact exchange, in one snapshot of PET-MAD's zero-point and 300 K vibrations. The channel's edges are HSE06's at r²SCAN's lattice, with the valence edge raised as spin–orbit coupling raises r²SCAN's. The code is our DFT code, but for the channel's lattice and spin–orbit shift and the glass's ε∞, which are VASP's.", "check_against_measurements": {"summary": "This method failed its check, against internal photoemission from one group on 12 channels and photoemission from seven groups on silicon. Between channels, a change in the insulator's conduction edge over the channel's valence edge was 0.68 eV off (root mean square), where 0.5 was allowed and predicting no change gives 0.70. A change of insulator was 0.69 eV off for electrons, against 0.64, and 0.87 for holes, against 0.92. Without silica, both were about twice as far off as predicting no change. Against internal photoemission, the conduction edges of insulators other than silica lay 0.5 eV too low on silicon, on average, and 0.5 eV too high on germanium. Barriers for holes were 0.7 eV too high on average, and Al₂O₃'s and HfO₂'s on silicon 0.9 to 2.3 eV too high. Nine of the alloy channels weren't compared, SiGe among them. The channel's gap, which the barrier for electrons subtracts, is unchecked, as are the density, the permittivity and the bonds.", "properties": {}}, "caveats": ["The potential feels no long-range field, and it sets where the ions near the interface end up, and so the interface's dipole. Melting eight pairs again in r²SCAN moved their mean barriers by up to 0.7 eV, and the standard errors leave that out.", "A stack has a gap if r²SCAN gives it over 0.3 eV at its one k-point. The others are averaged in, and the mean is unsound if they are the majority.", "By our own rule, a cell is partly crystallised if its cations' strongest Bragg peak is over half a perfect crystal's. Glassy ones have 0.15 to 0.4 of it, and some lie between.", "The hybrid's gaps of these glasses can miss those of real films by about 2 eV either way. Silica's is 9.9 eV against a measured 8.9 (Afanas'ev and Stesmans, 2000)."], "this_stack": {"electron_barrier_ev": 2.41, "hole_barrier_ev": 2.534, "r2scan_gap_at_one_k_point_ev": 1.499}, "mean_of_all_stacks": {"electron_barrier_ev": 2.441, "hole_barrier_ev": 2.502, "percent_with_a_gap": 100.0}, "partly_crystallised": true, "strongest_bragg_peak_of_the_cations": 0.568, "mean_atom_of_the_channel_faces": {"bonds_to_insulator_anions": 2.312, "bonds_to_insulator_cations": 0.0, "bonds_along_the_face": 0.0, "share_with_under_four_bonds": 0.0}, "largest_force_left_ev_angstrom": 0.075, "quench_ps": 13.8, "structure_from_learned_potential": {"lattice_angstrom": [[11.782, 0.0, 0.0], [0.0, 11.782, 0.0], [0.0, 0.0, 32.287]], "sites_fractional": [["Ga", 0.0414, 0.0257, 0.4613], ["In", 0.2879, 0.2545, 0.4675], ["Ga", 0.0168, 0.5029, 0.4493], ["In", 0.2526, 0.7385, 0.4542], ["Ga", 0.5277, 0.013, 0.4499], ["In", 0.7329, 0.2446, 0.4551], ["Ga", 0.5056, 0.5307, 0.4583], ["In", 0.7477, 0.73, 0.4757], ["As", 0.1364, 0.3669, 0.4121], ["As", 0.3991, 0.1375, 0.4101], ["As", 0.12, 0.8799, 0.4144], ["As", 0.3923, 0.6319, 0.4065], ["As", 0.6113, 0.3861, 0.4129], ["As", 0.8963, 0.1329, 0.4144], ["As", 0.636, 0.8651, 0.4134], ["As", 0.8784, 0.6274, 0.4146], ["Ga", 0.0072, 0.2562, 0.3654], ["In", 0.2571, 0.0073, 0.3666], ["Ga", 0.9949, 0.7494, 0.3671], ["In", 0.2523, 0.5009, 0.3642], ["Ga", 0.5054, 0.2587, 0.3636], ["In", 0.7562, 0.0023, 0.3668], ["Ga", 0.5111, 0.7613, 0.3644], ["In", 0.7525, 0.5029, 0.3656], ["As", 0.1151, 0.125, 0.3193], ["As", 0.385, 0.375, 0.3193], ["As", 0.1151, 0.625, 0.3193], ["As", 0.385, 0.875, 0.3193], ["As", 0.6151, 0.125, 0.3193], ["As", 0.885, 0.375, 0.3193], ["As", 0.6151, 0.625, 0.3193], ["As", 0.885, 0.875, 0.3193], ["Ga", 0.0, 0.0, 0.2737], ["In", 0.25, 0.25, 0.2737], ["Ga", 0.0, 0.5, 0.2737], ["In", 0.25, 0.75, 0.2737], ["Ga", 0.5, 0.0, 0.2737], ["In", 0.75, 0.25, 0.2737], ["Ga", 0.5, 0.5, 0.2737], ["In", 0.75, 0.75, 0.2737], ["As", 0.1151, 0.375, 0.2281], ["As", 0.385, 0.125, 0.2281], ["As", 0.1151, 0.875, 0.2281], ["As", 0.385, 0.625, 0.2281], ["As", 0.6151, 0.375, 0.2281], ["As", 0.885, 0.125, 0.2281], ["As", 0.6151, 0.875, 0.2281], ["As", 0.885, 0.625, 0.2281], ["Ga", 0.0, 0.25, 0.1825], ["In", 0.25, 0.0, 0.1825], ["Ga", 0.0, 0.75, 0.1825], ["In", 0.25, 0.5, 0.1825], ["Ga", 0.5, 0.25, 0.1825], ["In", 0.75, 0.0, 0.1825], ["Ga", 0.5, 0.75, 0.1825], ["In", 0.75, 0.5, 0.1825], ["As", 0.1151, 0.125, 0.1368], ["As", 0.385, 0.375, 0.1368], ["As", 0.1151, 0.625, 0.1368], ["As", 0.385, 0.875, 0.1368], ["As", 0.6151, 0.125, 0.1368], ["As", 0.885, 0.375, 0.1368], ["As", 0.6151, 0.625, 0.1368], ["As", 0.885, 0.875, 0.1368], ["Ga", 0.0009, 0.0019, 0.0915], ["In", 0.2404, 0.2622, 0.089], ["Ga", 0.998, 0.5, 0.091], ["In", 0.2494, 0.7513, 0.0909], ["Ga", 0.497, 0.0057, 0.0931], ["In", 0.7515, 0.2477, 0.0896], ["Ga", 0.4988, 0.5022, 0.0917], ["In", 0.7532, 0.7426, 0.0907], ["As", 0.1059, 0.3861, 0.0378], ["As", 0.3897, 0.139, 0.0465], ["As", 0.114, 0.8816, 0.0446], ["As", 0.3797, 0.6211, 0.0445], ["As", 0.6233, 0.3836, 0.0449], ["As", 0.8885, 0.1203, 0.0422], ["As", 0.6159, 0.882, 0.0508], ["As", 0.8754, 0.6045, 0.0445], ["Ga", 0.9779, 0.2454, 0.9887], ["In", 0.269, 0.0004, 0.0033], ["Ga", 0.9784, 0.7537, 0.0074], ["In", 0.197, 0.5661, 0.9914], ["Ga", 0.5067, 0.2677, 0.9995], ["In", 0.769, 0.9696, 0.0019], ["Ga", 0.4901, 0.7722, 0.007], ["In", 0.7696, 0.453, 0.9861], ["O", 0.107, 0.6262, 0.6659], ["O", 0.2981, 0.7081, 0.8756], ["O", 0.2209, 0.1899, 0.7617], ["Y", 0.2731, 0.5092, 0.6521], ["O", 0.8715, 0.1607, 0.6561], ["Y", 0.279, 0.2884, 0.5762], ["O", 0.3989, 0.8878, 0.6787], ["Y", 0.9994, 0.6361, 0.6114], ["O", 0.8835, 0.4291, 0.6809], ["O", 0.3898, 0.1446, 0.6753], ["Y", 0.6344, 0.2549, 0.8017], ["O", 0.9651, 0.063, 0.5106], ["Y", 0.7694, 0.2876, 0.7079], ["O", 0.6153, 0.6324, 0.6682], ["O", 0.6882, 0.966, 0.9435], ["O", 0.5925, 0.6322, 0.4893], ["O", 0.5642, 0.0967, 0.8798], ["Y", 0.7511, 0.5094, 0.6363], ["O", 0.4052, 0.3656, 0.9723], ["O", 0.318, 0.6304, 0.9494], ["O", 0.6312, 0.4298, 0.942], ["O", 0.0775, 0.6863, 0.9695], ["O", 0.9038, 0.477, 0.8759], ["O", 0.8504, 0.3034, 0.9639], ["Y", 0.5007, 0.007, 0.9356], ["Y", 0.984, 0.832, 0.7539], ["Y", 0.7265, 0.4838, 0.8869], ["Y", 0.4731, 0.9971, 0.8292], ["Y", 0.5009, 0.7626, 0.6376], ["Y", 0.7466, 0.7655, 0.6929], ["O", 0.1951, 0.3412, 0.518], ["Y", 0.9916, 0.3044, 0.6347], ["Y", 0.2972, 0.0177, 0.523], ["Y", 0.7867, 0.9965, 0.5103], ["O", 0.5641, 0.8247, 0.814], ["Y", 0.7387, 0.1477, 0.9079], ["O", 0.7334, 0.296, 0.5165], ["Y", 0.5666, 0.2201, 0.5417], ["Y", 0.498, 0.3003, 0.8958], ["Y", 0.0026, 0.5291, 0.7239], ["O", 0.6685, 0.6555, 0.8647], ["O", 0.8054, 0.5873, 0.9426], ["O", 0.2356, 0.1019, 0.5783], ["O", 0.0295, 0.2434, 0.708], ["O", 0.3267, 0.6882, 0.6309], ["Y", 0.9797, 0.6139, 0.9133], ["Y", 0.1664, 0.0952, 0.8934], ["O", 0.2984, 0.2798, 0.8955], ["O", 0.6476, 0.3852, 0.6686], ["O", 0.1696, 0.8766, 0.6266], ["Y", 0.0067, 0.0565, 0.693], ["Y", 0.2247, 0.2576, 0.6964], ["O", 0.3925, 0.8747, 0.9811], ["Y", 0.0004, 0.2233, 0.7744], ["Y", 0.8178, 0.465, 0.5369], ["Y", 0.4978, 0.7944, 0.5236], ["O", 0.1535, 0.4617, 0.9365], ["O", 0.1424, 0.8951, 0.5313], ["O", 0.1262, 0.6536, 0.7625], ["O", 0.3108, 0.4904, 0.5809], ["Y", 0.4723, 0.7719, 0.7527], ["O", 0.2409, 0.4487, 0.8216], ["Y", 0.7386, 0.763, 0.931], ["Y", 0.2975, 0.0151, 0.6338], ["O", 0.2851, 0.068, 0.8384], ["Y", 0.2458, 0.7716, 0.5766], ["O", 0.9751, 0.4168, 0.7772], ["O", 0.1567, 0.107, 0.661], ["O", 0.8272, 0.9871, 0.5772], ["O", 0.5348, 0.6898, 0.5779], ["Y", 0.2776, 0.8265, 0.9241], ["Y", 0.2324, 0.3065, 0.9564], ["Y", 0.2331, 0.5282, 0.521], ["O", 0.6701, 0.4707, 0.5773], ["O", 0.9574, 0.416, 0.4928], ["O", 0.4647, 0.3238, 0.5862], ["O", 0.375, 0.6366, 0.7139], ["O", 0.4434, 0.8783, 0.8895], ["O", 0.8718, 0.6844, 0.7398], ["Y", 0.0297, 0.2481, 0.5136], ["O", 0.1151, 0.6161, 0.4734], ["Y", 0.2831, 0.2604, 0.8224], ["Y", 0.776, 0.7965, 0.5822], ["O", 0.1257, 0.9167, 0.8961], ["O", 0.624, 0.8865, 0.7271], ["Y", 0.4792, 0.7073, 0.8571], ["O", 0.9648, 0.8071, 0.5787], ["Y", 0.5202, 0.2622, 0.6487], ["O", 0.4605, 0.5093, 0.8908], ["O", 0.431, 0.9364, 0.4848], ["O", 0.118, 0.6369, 0.5591], ["Y", 0.0441, 0.4301, 0.8371], ["Y", 0.0082, 0.7494, 0.5148], ["Y", 0.1851, 0.7253, 0.8231], ["O", 0.4068, 0.3989, 0.6821], ["O", 0.5576, 0.1859, 0.9547], ["O", 0.8401, 0.6524, 0.5288], ["O", 0.8775, 0.0661, 0.8812], ["O", 0.3883, 0.1895, 0.5183], ["O", 0.0053, 0.0431, 0.7618], ["O", 0.0899, 0.1871, 0.9545], ["O", 0.642, 0.3742, 0.7524], ["O", 0.1827, 0.4452, 0.7151], ["O", 0.8067, 0.1909, 0.767], ["Y", 0.2723, 0.5247, 0.8878], ["Y", 0.7567, 0.0081, 0.7582], ["O", 0.4657, 0.2803, 0.8287], ["O", 0.3827, 0.9467, 0.7675], ["Y", 0.4954, 0.0294, 0.7172], ["O", 0.3647, 0.6822, 0.7999], ["O", 0.6339, 0.0989, 0.483], ["O", 0.8882, 0.7646, 0.8901], ["O", 0.5862, 0.0806, 0.7809], ["Y", 0.4959, 0.5113, 0.5623], ["O", 0.6775, 0.8485, 0.5245], ["O", 0.3237, 0.7042, 0.5134], ["O", 0.0156, 0.2086, 0.5764], ["O", 0.8827, 0.8581, 0.4831], ["O", 0.8313, 0.6817, 0.6361], ["O", 0.298, 0.0438, 0.9405], ["O", 0.6709, 0.8665, 0.6353], ["O", 0.6407, 0.1371, 0.6901], ["O", 0.0899, 0.8747, 0.8104], ["O", 0.091, 0.2447, 0.8386], ["O", 0.1802, 0.346, 0.6336], ["Y", 0.7237, 0.7229, 0.802], ["O", 0.8576, 0.8249, 0.9816], ["O", 0.1619, 0.1209, 0.4804], ["O", 0.8354, 0.8772, 0.8001], ["O", 0.9146, 0.4643, 0.5961], ["O", 0.3847, 0.8987, 0.5725], ["O", 0.6139, 0.6485, 0.7561], ["Y", 0.0322, 0.9972, 0.5749], ["Y", 0.4857, 0.5398, 0.9582], ["Y", 0.2025, 0.0056, 0.7755], ["Y", 0.9526, 0.9128, 0.8594], ["Y", 0.7301, 0.0508, 0.6341], ["O", 0.4192, 0.4656, 0.4999], ["O", 0.6071, 0.1435, 0.599], ["O", 0.6846, 0.3031, 0.8681], ["O", 0.5738, 0.7075, 0.9637], ["Y", 0.5514, 0.5022, 0.7131], ["O", 0.135, 0.8981, 0.72], ["Y", 0.2742, 0.541, 0.7605], ["O", 0.8617, 0.9231, 0.706], ["O", 0.1015, 0.601, 0.8625], ["Y", 0.2272, 0.7737, 0.6827]]}, "structure_after_r2scan": {"lattice_angstrom": [[11.782, 0.0, 0.0], [0.0, 11.782, 0.0], [0.0, 0.0, 32.287]], "sites_fractional": [["Ga", 0.0337, 0.0169, 0.4608], ["In", 0.2809, 0.2416, 0.4679], ["Ga", 0.012, 0.4949, 0.4485], ["In", 0.2471, 0.7307, 0.4548], ["Ga", 0.5199, 0.0027, 0.4501], ["In", 0.7258, 0.2321, 0.4546], ["Ga", 0.5, 0.5234, 0.4584], ["In", 0.7419, 0.7231, 0.4747], ["As", 0.1345, 0.3601, 0.4119], ["As", 0.3958, 0.1322, 0.41], ["As", 0.1169, 0.8735, 0.4142], ["As", 0.3886, 0.6283, 0.4065], ["As", 0.6077, 0.3794, 0.4131], ["As", 0.893, 0.1291, 0.4137], ["As", 0.6322, 0.8599, 0.4128], ["As", 0.877, 0.6235, 0.4141], ["Ga", 0.0042, 0.2536, 0.3655], ["In", 0.2534, 0.003, 0.3671], ["Ga", 0.9936, 0.7466, 0.3672], ["In", 0.2494, 0.4975, 0.3647], ["Ga", 0.5022, 0.255, 0.3638], ["In", 0.7533, 0.9986, 0.3672], ["Ga", 0.5076, 0.7573, 0.3646], ["In", 0.7495, 0.4992, 0.3662], ["As", 0.1151, 0.125, 0.3193], ["As", 0.385, 0.375, 0.3193], ["As", 0.1151, 0.625, 0.3193], ["As", 0.385, 0.875, 0.3193], ["As", 0.6151, 0.125, 0.3193], ["As", 0.885, 0.375, 0.3193], ["As", 0.6151, 0.625, 0.3193], ["As", 0.885, 0.875, 0.3193], ["Ga", 0.0, 0.0, 0.2737], ["In", 0.25, 0.25, 0.2737], ["Ga", 0.0, 0.5, 0.2737], ["In", 0.25, 0.75, 0.2737], ["Ga", 0.5, 0.0, 0.2737], ["In", 0.75, 0.25, 0.2737], ["Ga", 0.5, 0.5, 0.2737], ["In", 0.75, 0.75, 0.2737], ["As", 0.1151, 0.375, 0.2281], ["As", 0.385, 0.125, 0.2281], ["As", 0.1151, 0.875, 0.2281], ["As", 0.385, 0.625, 0.2281], ["As", 0.6151, 0.375, 0.2281], ["As", 0.885, 0.125, 0.2281], ["As", 0.6151, 0.875, 0.2281], ["As", 0.885, 0.625, 0.2281], ["Ga", 0.0, 0.25, 0.1825], ["In", 0.25, 0.0, 0.1825], ["Ga", 0.0, 0.75, 0.1825], ["In", 0.25, 0.5, 0.1825], ["Ga", 0.5, 0.25, 0.1825], ["In", 0.75, 0.0, 0.1825], ["Ga", 0.5, 0.75, 0.1825], ["In", 0.75, 0.5, 0.1825], ["As", 0.1151, 0.125, 0.1368], ["As", 0.385, 0.375, 0.1368], ["As", 0.1151, 0.625, 0.1368], ["As", 0.385, 0.875, 0.1368], ["As", 0.6151, 0.125, 0.1368], ["As", 0.885, 0.375, 0.1368], ["As", 0.6151, 0.625, 0.1368], ["As", 0.885, 0.875, 0.1368], ["Ga", 0.9984, 0.0024, 0.0905], ["In", 0.2425, 0.2598, 0.089], ["Ga", 0.9968, 0.4998, 0.0906], ["In", 0.2474, 0.7525, 0.0904], ["Ga", 0.4977, 0.0042, 0.0927], ["In", 0.751, 0.2473, 0.0893], ["Ga", 0.4959, 0.5035, 0.0912], ["In", 0.7517, 0.7434, 0.0904], ["As", 0.1026, 0.379, 0.0387], ["As", 0.3903, 0.1351, 0.046], ["As", 0.1097, 0.8796, 0.043], ["As", 0.3721, 0.617, 0.044], ["As", 0.6175, 0.3805, 0.0451], ["As", 0.8824, 0.1171, 0.0409], ["As", 0.6085, 0.876, 0.0489], ["As", 0.8731, 0.605, 0.0439], ["Ga", 0.9738, 0.2467, 0.9887], ["In", 0.2633, 0.0002, 0.0027], ["Ga", 0.9755, 0.7515, 0.0045], ["In", 0.1873, 0.5512, 0.9906], ["Ga", 0.506, 0.2617, 0.9973], ["In", 0.7616, 0.964, 0.0002], ["Ga", 0.4787, 0.7671, 0.0048], ["In", 0.7617, 0.4531, 0.9874], ["O", 0.0992, 0.6075, 0.6646], ["O", 0.2828, 0.6899, 0.8759], ["O", 0.2063, 0.1724, 0.7615], ["Y", 0.2627, 0.4927, 0.6521], ["O", 0.8609, 0.1438, 0.6561], ["Y", 0.2686, 0.2726, 0.5763], ["O", 0.3893, 0.8706, 0.6785], ["Y", 0.9905, 0.62, 0.6104], ["O", 0.8739, 0.4105, 0.6793], ["O", 0.3786, 0.1273, 0.6755], ["Y", 0.6232, 0.2381, 0.8009], ["O", 0.9578, 0.0525, 0.5102], ["Y", 0.7598, 0.269, 0.707], ["O", 0.6067, 0.6153, 0.6679], ["O", 0.6749, 0.9589, 0.9424], ["O", 0.5868, 0.6281, 0.4871], ["O", 0.5505, 0.0824, 0.8777], ["Y", 0.7423, 0.4915, 0.635], ["O", 0.3996, 0.3564, 0.971], ["O", 0.3083, 0.6177, 0.9493], ["O", 0.6232, 0.4225, 0.9432], ["O", 0.0742, 0.6805, 0.9667], ["O", 0.8889, 0.4662, 0.8749], ["O", 0.8515, 0.3135, 0.9652], ["Y", 0.4838, 0.9986, 0.9344], ["Y", 0.974, 0.8124, 0.7531], ["Y", 0.7133, 0.4734, 0.8875], ["Y", 0.4576, 0.9817, 0.8287], ["Y", 0.4931, 0.7469, 0.6376], ["Y", 0.7395, 0.749, 0.6916], ["O", 0.1868, 0.3279, 0.5175], ["Y", 0.9825, 0.2859, 0.635], ["Y", 0.29, 0.0036, 0.5229], ["Y", 0.7784, 0.9886, 0.5116], ["O", 0.5481, 0.8102, 0.8145], ["Y", 0.7204, 0.1301, 0.9049], ["O", 0.7337, 0.2793, 0.5161], ["Y", 0.5604, 0.2133, 0.5422], ["Y", 0.487, 0.2932, 0.8941], ["Y", 0.9924, 0.5108, 0.7228], ["O", 0.6549, 0.6467, 0.8659], ["O", 0.7943, 0.5824, 0.9422], ["O", 0.2249, 0.085, 0.5781], ["O", 0.0181, 0.2262, 0.7079], ["O", 0.3193, 0.6709, 0.6302], ["Y", 0.967, 0.6008, 0.9129], ["Y", 0.1522, 0.086, 0.8933], ["O", 0.2898, 0.2848, 0.8928], ["O", 0.6385, 0.3683, 0.6677], ["O", 0.1624, 0.8592, 0.6265], ["Y", 0.9958, 0.0391, 0.6934], ["Y", 0.2137, 0.2403, 0.6964], ["O", 0.3775, 0.8698, 0.9784], ["Y", 0.9901, 0.2065, 0.7745], ["Y", 0.8098, 0.4529, 0.5357], ["Y", 0.491, 0.7818, 0.5238], ["O", 0.1475, 0.4432, 0.9379], ["O", 0.1355, 0.8811, 0.5303], ["O", 0.1161, 0.6363, 0.7609], ["O", 0.2992, 0.4733, 0.5803], ["Y", 0.4593, 0.7534, 0.753], ["O", 0.2254, 0.4333, 0.8204], ["Y", 0.7286, 0.7553, 0.93], ["Y", 0.2861, 0.9991, 0.6343], ["O", 0.2721, 0.0561, 0.8383], ["Y", 0.2386, 0.7565, 0.5765], ["O", 0.9674, 0.3988, 0.7769], ["O", 0.1432, 0.0904, 0.6601], ["O", 0.8216, 0.9738, 0.5777], ["O", 0.527, 0.6744, 0.5775], ["Y", 0.258, 0.8009, 0.9257], ["Y", 0.2321, 0.283, 0.956], ["Y", 0.2249, 0.515, 0.5203], ["O", 0.6595, 0.4501, 0.5755], ["O", 0.9506, 0.4067, 0.4913], ["O", 0.4535, 0.3083, 0.5874], ["O", 0.3619, 0.6218, 0.7133], ["O", 0.4221, 0.8682, 0.8893], ["O", 0.8679, 0.665, 0.7347], ["Y", 0.02, 0.2373, 0.5133], ["O", 0.1103, 0.608, 0.4725], ["Y", 0.2713, 0.2462, 0.8214], ["Y", 0.7692, 0.7826, 0.5814], ["O", 0.1145, 0.9087, 0.8982], ["O", 0.6141, 0.8661, 0.7276], ["Y", 0.4634, 0.6937, 0.8587], ["O", 0.9579, 0.7927, 0.5783], ["Y", 0.5101, 0.245, 0.6493], ["O", 0.4517, 0.4975, 0.8902], ["O", 0.4218, 0.9215, 0.4832], ["O", 0.1096, 0.623, 0.5581], ["Y", 0.0298, 0.4118, 0.8378], ["Y", 0.0013, 0.7378, 0.5146], ["Y", 0.1733, 0.7028, 0.8225], ["O", 0.3984, 0.3834, 0.6822], ["O", 0.5515, 0.1786, 0.9517], ["O", 0.8319, 0.6406, 0.5281], ["O", 0.8572, 0.0485, 0.8767], ["O", 0.3814, 0.1756, 0.5187], ["O", 0.9943, 0.0252, 0.7624], ["O", 0.076, 0.1808, 0.9529], ["O", 0.6306, 0.3541, 0.7507], ["O", 0.1731, 0.4267, 0.7144], ["O", 0.7961, 0.1735, 0.766], ["Y", 0.2605, 0.5011, 0.8876], ["Y", 0.7465, 0.9905, 0.7578], ["O", 0.454, 0.2664, 0.8267], ["O", 0.3695, 0.9289, 0.7673], ["Y", 0.485, 0.011, 0.7174], ["O", 0.3529, 0.6634, 0.8002], ["O", 0.6258, 0.0895, 0.4826], ["O", 0.8784, 0.7509, 0.8884], ["O", 0.5748, 0.063, 0.7801], ["Y", 0.4839, 0.4967, 0.5639], ["O", 0.6694, 0.8397, 0.5245], ["O", 0.3173, 0.6905, 0.5136], ["O", 0.0081, 0.1951, 0.576], ["O", 0.8752, 0.8498, 0.4839], ["O", 0.821, 0.6644, 0.6341], ["O", 0.291, 0.0722, 0.9429], ["O", 0.6627, 0.8503, 0.6346], ["O", 0.6301, 0.1189, 0.6895], ["O", 0.0801, 0.8542, 0.8105], ["O", 0.0794, 0.2262, 0.8394], ["O", 0.1712, 0.3286, 0.6336], ["Y", 0.7048, 0.712, 0.8036], ["O", 0.8529, 0.8216, 0.9789], ["O", 0.1548, 0.1102, 0.4804], ["O", 0.8253, 0.8574, 0.7988], ["O", 0.905, 0.4493, 0.5946], ["O", 0.3768, 0.8842, 0.5718], ["O", 0.5999, 0.6287, 0.758], ["Y", 0.0263, 0.9857, 0.5744], ["Y", 0.4767, 0.5307, 0.958], ["Y", 0.1897, 0.9883, 0.7761], ["Y", 0.9428, 0.8984, 0.8583], ["Y", 0.7205, 0.0347, 0.6337], ["O", 0.4159, 0.4553, 0.5001], ["O", 0.6003, 0.1304, 0.5981], ["O", 0.6701, 0.2924, 0.8673], ["O", 0.5604, 0.7026, 0.961], ["Y", 0.5431, 0.485, 0.7128], ["O", 0.1238, 0.8818, 0.7194], ["Y", 0.2636, 0.5226, 0.7598], ["O", 0.8513, 0.9065, 0.7057], ["O", 0.0892, 0.5812, 0.8627], ["Y", 0.2181, 0.7562, 0.6825]]}, "definitions": "The barrier for holes is the channel's valence edge less the insulator's, and that for electrons is the insulator's conduction edge less the channel's. By our own rule, the glass's valence edge passes over one filled level for every 20 anions, which in oxides usually puts it 0.2 to 0.7 eV under the highest, and with nitrogen can put it further. Its conduction edge passes over up to as many empty levels that are spread over fewer than ten atoms.", "run_times": ["r²SCAN and HSE06 on the channel's crystal in our DFT code (8 atoms): 279 s on 16 vCPUs (AMD EPYC).", "melt, quench and vibrations of the glass with PET-MAD, 6 runs (100 atoms): 794 to 1,457 s each on 4 vCPUs (AMD EPYC, Intel Xeon).", "r²SCAN relaxation of the glass in our DFT code, 6 runs (100 atoms): 71 to 793 s each on 16 vCPUs (AMD EPYC, Intel Xeon).", "levels of the glass in our DFT code, once with HSE06 and twice with dielectric-dependent PBE0, 6 runs (100 atoms): 268 to 374 s each on 16 vCPUs (AMD EPYC, Intel Xeon).", "melt and quench of the insulator on the channel with PET-MAD, 10 runs (235 atoms): 1,057 to 1,634 s each on 16 vCPUs (AMD EPYC).", "r²SCAN relaxation of the stack in our DFT code, 10 runs (235 atoms): 208 to 559 s each on 16 vCPUs (AMD EPYC, Intel Xeon)."]}